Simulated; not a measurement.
{"film": "amorphous In–Ga oxide (In:Ga = 1:1)", "defect": "one added H", "method": "Plane-wave PAW DFT in VASP 6.6.1, with the potentials In_d, Ga_d_GW, Zn, O and H, at 450 eV, in a periodic amorphous cell of about 72 metal atoms, made self-consistent at the one k-point (¼, ¼, ¼). Each run begins with a rough one in PBEsol, which in a charged cell gives a BRMIX warning, as it starts from neutral atoms. Every run is a single point at a structure that r²SCAN relaxed in our DFT code, in a cell that a learned potential had quenched. A defect's structure is a minimum from a search about one site. It needn't be the lowest there, nor its charge the stable one. The cell has one defect for about 100 O, and a uniform background cancels any charge. Its O are matched to the perfect film's by the least movement, which also names any vacant site, and a distance from the defect is from the nearest of that site and its H. r²SCAN and LAK are meta-GGAs, and HSE06 is a screened hybrid. A shift is a core electron's binding energy, as XPS sees it, less its element's mean in the perfect cell. An initial-state shift has no hole, and is that of the depth of r²SCAN's 1s level, for the metals too. A shift with the hole comes from the cost in total energy of taking an electron from one atom's O 1s, In 3d, Ga 2p or Zn 2p shell and out of the cell, while the valence electrons relax, without spin, and the atoms and the other core electrons are held. That cost less the 1s level's depth is set against its mean over eight O, or two atoms of that metal, drawn at random from the perfect cell, and the difference is added to the initial-state shift. A defect's cell is aligned with the perfect one on the levels of the half of the atoms that lie furthest from the defect. The atoms described are any hydroxyl's O, the nearest metal to any H on metal and, where electrons are trapped, the nearby metal or pair of metals whose spheres gain most s electrons in r²SCAN. Beside an H, those must also match the metals that hold the electrons in our DFT code. If that leaves no O or no metal, the most changed one is added, which is that within 4 Å whose 1s level the defect moves most, up or down. In, Ga and Zn count as bonded to O within 2.65, 2.35 and 2.5 Å, and to H within 2.45, 2.2 and 2.25, and H to O within 1.3.", "film's_making": "The film is modelled by 8 cubic, periodic and stoichiometric cells of 180 atoms, with no surface and no hydrogen of their own. A learned potential cooled each from a melt, at 10 K/ps from 1,900 to 700 K, at no pressure. r²SCAN relaxed the cells to zero pressure, though a cube keeps a shear stress of about 1 GPa, and aged them: it put a vacancy (neutral, and +2) or a proton at each O, or a hydride beside each metal atom, relaxed, undid that and relaxed again, and kept any form that was over 0.04 eV lower with no O–O or metal–metal bond. A wider search can still find lower ones. A sputtered or ALD film isn't made so, and its structure may differ.", "known_errors": "An initial-state shift can have the wrong sign beside a defect: in our first 450 or so defects, r²SCAN's hole added 0.4 to 1.0 eV at a hydroxyl, and took 0.3 to 1.0 eV from a metal with trapped electrons, 0.2 ± 0.1 from a hydride's metal and 0.1 ± 0.2 from an O beside a vacancy. Beside a charged defect that was alone, with no free carriers, the shifts would be roughly 0.2 eV higher for each positive charge and lower for each negative one, which can be 100% of them, and that isn't added. The few drawn atoms leave the zero of the shifts with a hole unsure by about 0.04 eV, or 8% of a shift of 0.5 eV. In five defects' cells, a cutoff of 600 eV or four k-points moved r²SCAN's shifts by at most 0.01 eV, or 2% of their mean size. Between gases, such shifts were within about 5% of those of PySCF with all electrons, though each metal had only two or three gases. No larger cell was tried, and no second code has repeated a film.", "lab_check": "Against hydroxyls' measured O 1s shifts in eight crystalline hydroxides and oxyhydroxides, r²SCAN's were 14% (0.16 eV) off on average, mostly too small, which passes our bar of 25%. LAK's and HSE06's were 12% off. In amorphous InGaZnO₄, ZnGa₂O₄ and ZnAl₂O₄, seven separations of O 1s from a metal's line, less the same in that metal's own oxide, were 92% (0.23 eV) off in r²SCAN, which misses that bar, though the sources themselves scatter by 0.1 to 0.3 eV. The shifts of metal–metal bonds in GaSe and InSe had the right sign and were 33% too small, but are too few for a test. No shift at a vacancy or a hydride was checked.", "series": "XPS shifts: added H atoms in amorphous In–Ga oxide (In:Ga = 1:1)", "cell": {"name": "cell 1, site 78", "atoms_with_no_defect": "In36 Ga36 O108", "side_Å": 13.14, "film's_density_g/cm³": 6.02}, "charge": "−1", "hydrogen_is": "H on metal", "atoms_within_4_Å_of_the_defect_or_described_below,_by_their_numbers_in_this_cell,_xyz_in_Å": "H 180: 0.00 0.00 0.00; Ga 70: -0.69 -0.69 -1.38; In 0: 1.36 0.35 1.47; O 135: 2.18 1.14 -0.29; O 131: -2.42 -0.21 -0.52; O 158: 1.03 -1.14 -2.05; O 78: -0.41 -0.01 2.59; In 6: -2.12 0.63 1.47; O 128: -1.18 -2.46 -1.03; Ga 65: 2.50 -0.10 -1.63; O 153: -1.80 2.36 0.38; O 152: 0.60 -2.73 1.25; O 148: -1.00 0.43 -2.92; O 74: 0.70 2.60 2.05; O 169: 2.91 -1.18 1.67; In 32: -0.99 -2.35 2.54; O 95: -2.77 -1.41 1.90; In 10: 0.70 1.59 -3.47; In 16: -3.11 -2.31 -0.30; Ga 46: -1.59 3.43 -1.17", "about_this_form": ["This form came from a search for H on metal, which usually isn't the lowest at this charge: in r²SCAN a hydroxyl beside a metal–metal bond is often lower."], "atoms": [{"line": "O 1s of atom 131", "is": "the most changed O within 4 Å", "neighbours_(and_how_many_O_each_metal_has)": "Ga at 1.99 Å (4 O), In at 2.06 Å (5 O), In at 2.18 Å (6 O), In at 2.22 Å (7 O)", "from_the_defect_Å": 2.48, "in_the_perfect_film": "Ga at 1.90 Å (4 O), In at 2.09 Å (5 O), In at 2.21 Å (5 O), In at 2.36 Å (7 O)", "moved_from_there_Å": 0.22, "initial-state_shift_in_r²SCAN_eV": -0.14, "of_which_the_change_from_the_perfect_film_eV": -0.47, "shift_with_the_hole_eV": {"r²SCAN": -0.27, "LAK": -0.3, "HSE06": -0.26}}, {"line": "Ga 2p of atom 70", "is": "the nearest metal to an H on metal", "neighbours": "O at 1.87, 1.90, 1.94 and 1.99 Å; H at 1.69 Å; nearest metal In at 3.10 Å", "from_the_defect_Å": 1.69, "in_the_perfect_film": "O at 1.83, 1.84, 1.90 and 1.91 Å; nearest metal In at 3.04 Å", "moved_from_there_Å": 0.68, "initial-state_shift_in_r²SCAN_eV": -0.35, "of_which_the_change_from_the_perfect_film_eV": -0.5, "shift_with_the_hole_eV": {"r²SCAN": -0.58, "LAK": -0.6, "HSE06": -0.6}}], "other_atoms_within_4_Å": {"columns": "the atom (and its neighbours), its distance from the defect in Å, its initial-state shift in r²SCAN, and the change in that from the perfect film, in eV", "rows": ["In 0 (5 O and 1 H, was 6 O) 2.03 0.57 0.47", "O 135 (In2Ga) 2.48 0.17 0.17", "O 158 (InGa2, was In2Ga2) 2.56 -0.31 -0.23", "O 78 (In4, was In3) 2.62 0.20 0.25", "In 6 (6 O, was 5 O) 2.66 -0.08 0.01", "O 128 (In2Ga) 2.92 -0.80 -0.25", "Ga 65 (4 O, was 5 O) 2.98 -0.26 -0.17", "O 153 (In2Ga) 2.99 -0.74 -0.30", "O 152 (In2Ga) 3.07 -0.48 0.07", "O 148 (In2Ga, was In2Ga2) 3.12 -0.18 -0.29", "O 74 (In3Ga) 3.38 0.14 -0.24", "O 169 (InGa2) 3.56 0.13 0.04", "In 32 (6 O, was 5 O) 3.60 -0.26 0.10", "O 95 (In3Ga) 3.64 -0.19 -0.12", "In 10 (5 O, was 6 O) 3.88 -0.07 0.10", "In 16 (7 O) 3.89 -0.38 -0.18", "Ga 46 (5 O) 3.96 -0.20 0.08"]}, "initial-state_shifts_in_r²SCAN_of_the_cell's_108_O": {"mean_change_from_the_perfect_film_of_the_11_within_4_Å_eV": -0.12, "greatest_eV": {"here": 1.34, "at_the_same_sites_in_the_perfect_film": 0.97}, "number_over_+0.8_eV": {"here": 4, "at_the_same_sites_in_the_perfect_film": 2}}, "rough_addition_to_the_shifts_beside_the_defect_if_it_were_alone,_with_no_background_or_free_carriers,_as_a_point_charge_in_the_film's_calculated_static_permittivity_eV": -0.2, "mean_seconds_for_one_hole_on_16_vCPUs,_with_the_last_two_starting_from_r²SCAN's_orbitals": {"the start in PBEsol": 293, "r²SCAN": 470, "LAK": 668, "HSE06": 3069}, "run_times": ["r²SCAN ground state, with core levels and field gradients, in VASP, 2 runs (180 to 181 atoms): 706 to 832 s each on 16 vCPUs (AMD EPYC, Intel Xeon).", "single points with a core hole in r²SCAN, then LAK, then HSE06, in VASP, 2 runs (181 atoms): 4,340 to 4,663 s each on 16 vCPUs (AMD EPYC).", "LAK ground state, with core levels and field gradients, in VASP (181 atoms): 817 s on 16 vCPUs (Intel Xeon).", "HSE06 ground state, with core levels and field gradients, in VASP (181 atoms): 4,433 s on 16 vCPUs (AMD EPYC)."]}